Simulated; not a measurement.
{"step": "CH3C(O)CH2O* → CH2C(O)CH2O* + H*", "face": "Cu(111)", "about": "Part of a network of reactions for the thermal atomic layer deposition of Cu on itself. The slab was cut from the crystal at rev-vdW-DF2's lattice (a = 3.608 Å), and is 6.2 Å thick, with its lowest 50% of atoms held. In rev-vdW-DF2's tests of this slab with Cl, CO and an adatom, a finer k-mesh than the energies' moved an energy of adsorption by up to 0.02 eV (1.4%), a wider cell (where the site was the same) by 0.03 eV (2.2%), and more held layers by 0.04 eV (3.0%), where the percentages are of those energies' mean size.", "method": "Plane-wave PAW DFT in our DFT code. rev-vdW-DF2 made the structures and vibrations, from starts that learned potentials proposed, and r²SCAN+rVV10, optB88-vdW and RPBE are single points on those structures. optB88-vdW is close kin to rev-vdW-DF2, so their agreement shows little, and RPBE has no dispersion, so it binds large fragments too weakly. A star marks what is adsorbed. Each fragment is alone in its cell on a clean face, where a film that grows is crowded and rough. Energies are electronic, with no zero-point energy unless they say so. The slab is Cu64, with its lowest 32 atoms held, in a cell of 0.90 nm² by 25 Å, with a dipole correction. Its k-mesh is 2×2 shifted for structures and 4×4 shifted for energies, which are extrapolated from a Gaussian smearing of 0.2 eV. Each energy had a search for lower electronic states. rev-vdW-DF2's also tested for a magnet, and the other methods have spin only where it found one. Wavenumbers are with the slab held still, so by the reduced mass the stretch of a bond to one of its atoms is too low, by up to about half where that atom is much the lighter. Reactants and products are each at their lowest found, and apart, from runs that aren't among those timed here. Atoms count as bonded within 1.22 times the sum of their covalent radii plus 0.1 Å, and hollows of different stacking aren't told apart.", "search": "The learned potential PET-MAD began 18 scans and 40 guesses with the bonds half made, and refined the lowest, which it also tried at 24 other places. Another learned potential climbed from 32 copies of the lowest tops. DFT tried 3 of the lowest paths, and a lower one may exist. Moves between sites and conformers are taken to be faster than the step. One calculator jumped between all these structures, which is the likely cause of any warning on its trajectory's energy.", "known_errors": ["Against 15 barriers of small molecules on Ru, Rh, Ir and NiAl, derived from measurements (three are those of functionals that match molecular beams, one of them RPBE), the mean absolute error was 0.41 eV (46% of the mean size) in rev-vdW-DF2, 0.50 (55%) in r²SCAN+rVV10, 0.35 (39%) in optB88-vdW and 0.16 (18%) in RPBE. On average rev-vdW-DF2 put the 7 from the gas 0.56 eV (77%) too low, the 5 splittings on the surface 0.29 eV (31%) too low and the 3 recombinations 0.28 eV (22%) too high. In rev-vdW-DF2, 29 differences between them of over 0.2 eV (0.87 on average) were 58% off, and 86% had the right sign. So rev-vdW-DF2 missed our pass mark (0.2 eV and 25%, with differences under 50% off and 85% right in sign). RPBE met it. Trends between faces are barely tested. No measured case had a halogen, a precursor or a large ligand, or was on Mo or a silicide.", "A random 162 steps were searched again on PET-MAD alone, about three times as hard and from another seed. In rev-vdW-DF2 its top was over 0.1 eV lower (about 14% of a typical barrier) in 24, and that much higher in 11. Only 10 of the lower ones were converged saddles that lead to the products, and those were at most 0.5 eV lower.", "As a test of the program alone, VASP made r²SCAN+rVV10 single points on the same structures for 1099 steps of smaller fragments without spin. Its barriers differed from our DFT code's by a mean 0.004 eV (0.6% of their mean size), and by at most 0.03."], "outcome": "The top is a saddle that was converged on DFT's forces, with a negative curvature along its mode. DFT relaxations from its two sides gave the structures before and after it. Those could stop at 0.05 eV/Å, so either may be a shelf and no true minimum.", "top_above_the_reactants_eV": {"rev-vdW-DF2": 1.17, "r²SCAN+rVV10": 1.14, "optB88-vdW": 1.2, "RPBE": 1.52, "range": "0.38 eV, 30% of their mean size (0.06 eV without RPBE)"}, "reaction_energy_eV": {"rev-vdW-DF2": 0.48, "r²SCAN+rVV10": 0.22, "optB88-vdW": 0.52, "RPBE": 0.96, "range": "0.74 eV, 136% of their mean size (0.30 eV without RPBE)", "signs": "agree"}, "rates": {"about": "By transition-state theory, at kT/h over the highest in free energy of the top and the two sides, with no tunnelling, diffusion or count of equivalent paths. Where two fragments meet, a constant is per site, and is to be multiplied by both coverages. The adsorbate's atoms vibrate harmonically on a rigid slab, with imaginary modes and those under 50 cm⁻¹ raised to that, which understates the entropy of what is loosely bound.", "°C": [200, 300, 400], "forward": {"rev-vdW-DF2_zero_point_change_to_the_top_eV": -0.19, "rev-vdW-DF2_prefactor_over_the_top_at_300_°C_per_s": "4.5e+11", "log10_rate_constant_per_s": {"rev-vdW-DF2": [1.1, 3.0, 4.3], "r²SCAN+rVV10": [1.5, 3.3, 4.6], "optB88-vdW": [0.8, 2.7, 4.1], "RPBE": [-2.6, 0.0, 1.7], "range": [4.1, 3.3, 2.9], "range_without_RPBE": [0.7, 0.6, 0.5]}}, "backward": {"rev-vdW-DF2_zero_point_change_to_the_top_eV": -0.06, "rev-vdW-DF2_prefactor_over_the_top_at_300_°C_per_s": "1.2e+13", "log10_rate_constant_per_s": {"rev-vdW-DF2": [6.2, 7.5, 8.4], "r²SCAN+rVV10": [4.0, 5.6, 6.8], "optB88-vdW": [6.4, 7.7, 8.5], "RPBE": [7.7, 8.7, 9.4], "range": [3.7, 3.1, 2.6], "range_without_RPBE": [2.4, 2.1, 1.7]}}}, "in_rev-vdW-DF2": {"apart": {"CH3C(O)CH2O*": "O to 1 Cu; O to 3 Cu", "CH2C(O)CH2O*": "C to 1 Cu; O to 1 Cu; O to 3 Cu", "H*": "H to 3 Cu"}, "along_the_path": {"before": {"eV_against_the_top_on_the_structures_mesh": -1.18, "parting_C1–H2_Å": 1.1, "bonded": "O to 1 Cu; O to 3 Cu"}, "top": {"eV_against_the_top_on_the_structures_mesh": 0.0, "parting_C1–H2_Å": 1.79, "bonded": "H to 1 Cu; O to 1 Cu; O to 3 Cu"}, "after": {"eV_against_the_top_on_the_structures_mesh": -0.17, "parting_C1–H2_Å": 3.11, "bonded": "H to 3 Cu; O to 1 Cu; O to 3 Cu"}}, "at_the_top": {"bonds_to_the_slab_Å": {"H2–Cu(s)": [1.79], "O6–Cu(s)": [1.99], "O10–Cu(s)": [2.0, 2.05, 2.06]}, "own_bonds_Å": {"C1–C5": 1.4, "C5–O6": 1.29, "C5–C7": 1.51, "C7–O10": 1.45}, "bader_charge_e": -1.08, "bader_charges_e": {"C1": -0.1, "C5": 0.73, "O6": -1.12, "C7": 0.46, "O10": -1.06}, "work_function_eV": {"clean": 5.02, "with_it": 4.61}, "d_band_centre_of_the_bonded_atoms_when_clean_eV": -2.44, "largest_move_of_a_slab_atom_Å": 0.13, "wavenumbers_cm-1": "703i 71 93 109 212 260 277 299 362 414 483 605 640 717 846 863 898 909 955 1013 1171 1263 1308 1378 1431 1464 2928 2985 3047 3143", "structure_Å": "C1 0.00 0.00 2.88; H2 -0.51 -0.19 1.17; H3 0.61 -0.91 2.87; H4 -0.97 -0.04 3.36; C5 0.61 1.23 2.62; O6 1.79 1.32 2.09; C7 -0.21 2.50 2.68; H8 -1.16 2.34 3.22; H9 0.36 3.31 3.15; O10 -0.51 2.86 1.31; Cu(s) 0.66 -0.86 -0.01; Cu(s) 2.03 1.40 0.12; Cu(s) -0.64 1.32 -0.03; Cu(s) -1.94 3.65 0.06; Cu(s) 0.77 3.67 0.02"}}, "run_times": ["a search for a fragment's poses with the learned potential PET-MAD (74 atoms): 1,209 s on 16 vCPUs (Intel Xeon).", "a search for a step's saddles with the learned potential PET-MAD (74 atoms): 671 s on 16 vCPUs (Intel Xeon).", "rev-vdW-DF2 search for a saddle and its ends in our DFT code, with the learned potential PET-MAD choosing the steps (74 atoms): 2,025 s on 16 vCPUs (Intel Xeon).", "rev-vdW-DF2 relaxation of a slab in our DFT code (64 atoms): 33 s on 16 vCPUs (AMD EPYC).", "rev-vdW-DF2 single point on a slab in our DFT code, with a search for lower electronic states, 3 runs (64 to 74 atoms): 22 to 681 s each on 16 vCPUs (AMD EPYC).", "r²SCAN+rVV10 single point on a slab in our DFT code, with a search for lower electronic states, 2 runs (64 to 74 atoms): 210 to 303 s each on 16 vCPUs (AMD EPYC, Intel Xeon).", "optB88-vdW single point on a slab in our DFT code, with a search for lower electronic states, 2 runs (64 to 74 atoms): 73 to 253 s each on 16 vCPUs (Intel Xeon).", "RPBE single point on a slab in our DFT code, with a search for lower electronic states, 2 runs (64 to 74 atoms): 50 to 75 s each on 16 vCPUs (AMD EPYC).", "searches for saddles and their ends with a learned potential, and not DFT (74 atoms): 12 s on one shared H100.", "rev-vdW-DF2 force constants of an adsorbate by finite differences in our DFT code, 2 runs (74 atoms): 449 to 590 s each on 16 vCPUs (AMD EPYC)."]}